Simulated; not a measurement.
{"formula": "Ag3ZnGa12", "space_group": "P4/mmm", "property": "electric field gradients and quadrupole couplings", "method": {"name": "r²SCAN", "program": "dft", "known_error": "In our tests on 74 crystals, 83 quadrupole couplings of various elements lay typically 10% from the measured ones, and within 25% four times in five, though small ones can be far off."}, "caution": "Some of these results are doubtful; see the notes after them.", "structure": {"cell": {"a": 4.126, "c": 16.389}, "sites": [["Ag", "1a", 0, 0, 0], ["Ag", "2g", 0, 0, 0.2546], ["Zn", "1b", 0, 0, 0.5], ["Ga", "1c", 0.5, 0.5, 0], ["Ga", "1d", 0.5, 0.5, 0.5], ["Ga", "2h", 0.5, 0.5, 0.2499], ["Ga", "4i", 0, 0.5, 0.1265], ["Ga", "4i", 0, 0.5, 0.3775]], "relaxed_in": "r²SCAN", "starting_structure": "a calculated one from the Alexandria database"}, "values": {"sites": null}, "ground_state": {"method": "r²SCAN", "program": "dft", "energy_above_hull_meV_per_atom": 149, "magnetic_order": "none"}, "notes_on_the_results": {"notes": ["The gradients are for atoms at rest. Vzz is the tensor's principal value of largest size, in 10²¹ V/m², and η its asymmetry. C_Q is the size of eQVzz/h, for ⁶⁹Ga, which has spin 3/2 and Q = +171 mb (Stone, IAEA, INDC(NDS)-0833, 2021). A site's number counts its element's sites in the structure's order. None is given as a value, since a gradient at Ga didn't settle.", "At Ga1, Vzz = +0.39 along c and η = 0, so ⁶⁹Ga has C_Q = 1.62 MHz and its NQR line at 0.811 MHz. A coarser mesh of k-points changes it by 21%.", "The gradient at Ga2 didn't settle, since its Vzz of about −0.01 changes by 0.13 on a coarser mesh of k-points.", "At Ga3, Vzz = +0.047 along c and η = 0, so ⁶⁹Ga has C_Q = 0.193 MHz and its NQR line at 0.096 MHz. A coarser mesh of k-points changes it by 77%.", "The gradient at Ga4 didn't settle, since its Vzz of about −0.05 changes by 0.09 on a coarser mesh of k-points.", "The gradient at Ga5 didn't settle, since its Vzz of about +0.46 changes by 0.22 on a coarser mesh of k-points.", "By Löwdin's projections, Ga1's p orbital along the axis of Vzz holds 0.60 electrons, and the two across it 0.68 each on average; Ga3's p orbital along the axis of Vzz holds 0.61 electrons, and the two across it 0.69 each on average. These counts move charge from anions to cations, so they compare only between sites with like neighbours, and to about 0.03 electron. In our tests an imbalance of under 0.2 electron followed the gradient poorly.", "Vzz at other sites: Ag1 −0.14, Ag2 +0.06, Zn +0.03.", "At another element's site that isn't called unsure, a coarser mesh of k-points may change the gradient by up to a quarter, or by 0.04 × 10²¹ V/m² where it is small."]}, "run_times": {"this_property": ["r²SCAN single point with electric field gradients (16 atoms, 676 k-points): 22 s on 16 vCPUs (Intel Xeon).", "r²SCAN single point with electric field gradients (16 atoms, 324 k-points): 51 s on 4 vCPUs (Intel Xeon).", "r²SCAN single point (16 atoms, 768 k-points): 30 s on 16 vCPUs (Intel Xeon).", "Together these used 17 vCPU-minutes."]}}